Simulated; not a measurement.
{"formula": "Sr3LaNb3O12", "space_group": "R3", "property": "Raman spectrum", "method": {"name": "harmonic modes at Γ, from force constants, Born charges and Raman tensors by perturbation theory in r²SCAN, with Placzek's formula for a powder's areas at 532 nm and 300 K, off resonance", "program": "The DFT code, with our own scripts for the modes, their symmetries and their areas", "known_error": "In our tests on 40 insulators, half of 110 measured Raman lines were met within 1.4%, and nine in ten within 7%; the line of largest area was the one that is measured strongest in 8 of 10 crystals (whose spectra we took from memory), and no efficiency was set against a measured one."}, "notes": ["Strongest means of largest area. Widths aren't calculated, and a narrow line may stand taller.", "Only a few kinds of bond are examined in naming a mode's motion, so it may also stretch others.", "Polar modes are given at their transverse frequencies, with only the Raman area that is scattered within about 15 cm⁻¹ of those. Their longitudinal and oblique waves scatter at other frequencies, and are left out of the lines, the total and the shares.", "Stability away from Γ wasn't calculated.", "The remaining notes are on the crystal's structure and ground state.", "In a wide-gap oxide of Ti, V, Nb, Ta, Mo or W, the gap in r²SCAN is typically 0 to 15% below the measured edge of absorption, by our tests."], "structure": {"cell": {"a": 5.673, "c": 27.304}, "sites": [["Sr", "3a", 0, 0, 0], ["Sr", "3a", 0, 0, 0.145], ["Sr", "3a", 0, 0, 0.4266], ["La", "3a", 0, 0, 0.5721], ["Nb", "3a", 0, 0, 0.287], ["Nb", "3a", 0, 0, 0.7101], ["Nb", "3a", 0, 0, 0.8619], ["O", "9b", 0.0002, 0.4361, 0.5783], ["O", "9b", 0.0019, 0.4358, 0.4064], ["O", "9b", 0.0042, 0.5666, 0.1663], ["O", "9b", 0.1161, 0.7796, 0.3236]], "relaxed_in": "r²SCAN", "starting_structure": "a calculated one from the Materials Project"}, "values": {"lines_allowed_by_symmetry": 36, "strongest_line_cm-1": 779, "strongest_line_percent_of_area": 27, "strongest_line_efficiency_1e-9_per_cm_per_sr": 340, "total_efficiency_1e-9_per_cm_per_sr": 1200, "lines": [{"frequency_cm-1": 78, "symmetry": "E", "area_percent_of_strongest": 8, "kinetic_energy_and_motion": "O 59%, Sr 25%"}, {"frequency_cm-1": 85, "symmetry": "E", "area_percent_of_strongest": 5, "kinetic_energy_and_motion": "O 64%"}, {"frequency_cm-1": 100, "symmetry": "A", "area_percent_of_strongest": 2, "kinetic_energy_and_motion": "Sr 50%, La 42%"}, {"frequency_cm-1": 111, "symmetry": "A", "area_percent_of_strongest": 3, "kinetic_energy_and_motion": "Sr 40%, Nb 28%, La 17%"}, {"frequency_cm-1": 123, "symmetry": "A", "area_percent_of_strongest": 12, "kinetic_energy_and_motion": "Sr 73%, La 16%"}, {"frequency_cm-1": 124, "symmetry": "E", "area_percent_of_strongest": 21, "kinetic_energy_and_motion": "O 39%, Sr 30%, La 20%"}, {"frequency_cm-1": 130, "symmetry": "A", "area_percent_of_strongest": 8, "kinetic_energy_and_motion": "Sr 89%"}, {"frequency_cm-1": 133, "symmetry": "E", "area_percent_of_strongest": 6, "kinetic_energy_and_motion": "Sr 55%, O 23%, La 17%"}, {"frequency_cm-1": 162, "symmetry": "E", "area_percent_of_strongest": 10, "kinetic_energy_and_motion": "Sr 77%"}, {"frequency_cm-1": 183, "symmetry": "E", "area_percent_of_strongest": 2, "kinetic_energy_and_motion": "Sr 40%, Nb 28%, O 25%"}, {"frequency_cm-1": 191, "symmetry": "E", "area_percent_of_strongest": 9, "kinetic_energy_and_motion": "Nb 41%, O 27%, Sr 24%"}, {"frequency_cm-1": 192, "symmetry": "A", "area_percent_of_strongest": 6, "kinetic_energy_and_motion": "Nb 47%, O 43%"}, {"frequency_cm-1": 214, "symmetry": "E", "area_percent_of_strongest": 7, "kinetic_energy_and_motion": "O 66%, Nb 29%"}, {"frequency_cm-1": 222, "symmetry": "A", "area_percent_of_strongest": 5, "kinetic_energy_and_motion": "O 73%, Nb 27%"}, {"frequency_cm-1": 244, "symmetry": "E", "area_percent_of_strongest": 15, "kinetic_energy_and_motion": "O 90%"}, {"frequency_cm-1": 249, "symmetry": "A", "area_percent_of_strongest": 1, "kinetic_energy_and_motion": "O 69%, Nb 29%"}, {"frequency_cm-1": 265, "symmetry": "A", "area_percent_of_strongest": 2, "kinetic_energy_and_motion": "O 68%, Nb 32%"}, {"frequency_cm-1": 281, "symmetry": "E", "area_percent_of_strongest": 6, "kinetic_energy_and_motion": "O 80%, Nb 20%"}, {"frequency_cm-1": 282, "symmetry": "A", "area_percent_of_strongest": 3, "kinetic_energy_and_motion": "O 80%, Nb 20%"}, {"frequency_cm-1": 300, "symmetry": "A", "area_percent_of_strongest": 3, "kinetic_energy_and_motion": "O 66%, Nb 32%"}, {"frequency_cm-1": 308, "symmetry": "E", "area_percent_of_strongest": 12, "kinetic_energy_and_motion": "O 50%, Nb 48%"}, {"frequency_cm-1": 337, "symmetry": "A", "area_percent_of_strongest": 4, "kinetic_energy_and_motion": "O 94%"}, {"frequency_cm-1": 346, "symmetry": "E", "area_percent_of_strongest": 41, "kinetic_energy_and_motion": "O 87%"}, {"frequency_cm-1": 395, "symmetry": "A", "area_percent_of_strongest": "<1", "kinetic_energy_and_motion": "O 95%"}, {"frequency_cm-1": 397, "symmetry": "E", "area_percent_of_strongest": 1, "kinetic_energy_and_motion": "O 94%"}, {"frequency_cm-1": 412, "symmetry": "A", "area_percent_of_strongest": "<1", "kinetic_energy_and_motion": "O 95%"}, {"frequency_cm-1": 434, "symmetry": "E", "area_percent_of_strongest": 16, "kinetic_energy_and_motion": "O 99%"}, {"frequency_cm-1": 444, "symmetry": "A", "area_percent_of_strongest": 5, "kinetic_energy_and_motion": "O 88%"}, {"frequency_cm-1": 541, "symmetry": "E", "area_percent_of_strongest": 9, "kinetic_energy_and_motion": "O 99%; stretches Nb–O"}, {"frequency_cm-1": 561, "symmetry": "E", "area_percent_of_strongest": 14, "kinetic_energy_and_motion": "O 98%; stretches Nb–O"}, {"frequency_cm-1": 578, "symmetry": "A", "area_percent_of_strongest": 2, "kinetic_energy_and_motion": "O 90%; stretches Nb–O"}, {"frequency_cm-1": 643, "symmetry": "E", "area_percent_of_strongest": 3, "kinetic_energy_and_motion": "O 85%; stretches Nb–O"}, {"frequency_cm-1": 675, "symmetry": "E", "area_percent_of_strongest": 3, "kinetic_energy_and_motion": "O 83%, Nb 17%; stretches Nb–O"}, {"frequency_cm-1": 779, "symmetry": "A", "area_percent_of_strongest": 100, "kinetic_energy_and_motion": "O 94%; stretches Nb–O"}, {"frequency_cm-1": 811, "symmetry": "A", "area_percent_of_strongest": 4, "kinetic_energy_and_motion": "O 97%; stretches Nb–O"}, {"frequency_cm-1": 839, "symmetry": "A", "area_percent_of_strongest": 13, "kinetic_energy_and_motion": "O 97%; stretches Nb–O"}], "optical_modes_by_where_symmetry_allows_them": {"Raman and infrared": "18A + 18E"}, "mean_electronic_permittivity": 4.52}, "ground_state": {"method": "r²SCAN", "program": "dft", "energy_above_hull_meV_per_atom": 5, "magnetic_order": "none"}, "notes_on_the_results": {"notes": ["In the vibration at 779 cm⁻¹, with the largest move of an atom taken as 0.1 Å, the first-order changes of length include −0.10 to +0.11 Å for Nb–O (1.86 to 2.20 Å long, and changing most at 2.20) and −0.01 to +0.06 Å for Sr–O (2.53 to 2.94 Å long, and changing most at 2.59).", "For the three strongest lines, the sites with at least 15% of the kinetic energy are: O4 (41%), O1 (22%) and O2 (17%) in the A line at 779 cm⁻¹; O2 (50%) and O3 (26%) in the E line at 346 cm⁻¹; O1 (21%) and La (20%) in the E line at 124 cm⁻¹. An element's sites are numbered in the structure's order."]}, "run_times": {"this_property": ["r²SCAN DFPT Γ-point phonons, permittivity and Born charges with their ground state (19 atoms, 32 k-points, further k-points of its own for the field's response): 38 s on 16 vCPUs (AMD EPYC).", "r²SCAN DFPT Γ-point phonons with their ground state (19 atoms, 196 k-points): 1.9 min on 16 vCPUs (AMD EPYC).", "r²SCAN DFPT Raman tensors and χ⁽²⁾ with their ground state (19 atoms, 3×3×3 k-mesh, 4×4×4 k-mesh for the density and further k-points of its own for the field's response): 2.5 min on 16 vCPUs (AMD EPYC).", "Together these used 79 vCPU-minutes."]}}